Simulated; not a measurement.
{"formula": "CsPu3F9", "space_group": "P-6m2", "property": "magnetic ground state among collinear orders", "method": {"name": "r²SCAN+U (U = 1 eV on Pu)", "program": "dft", "known_error": "Our tests don't give its error for the magnetic order of a compound of Np or Pu, and it can choose the wrong order, or give one to a crystal that really has none."}, "notes": ["The moments are spins alone, and a site's is that within a sphere whose radius is about 0.4 of its atom's shortest bond.", "The values with spin–orbit coupling rest on a further run, with no atom moved and the spins started along c. All the others leave it out. A small change in an actinide's spin doesn't show that the coupling matters little.", "The moments on plutonium are the spins alone, without the orbital moment, which opposes the spin and is usually as large or larger. The real moments on plutonium, and their order, may be quite different, or they may vanish. With five 5f electrons plutonium's real moment is about 1 μB at most, and with six it is zero, so a larger spin here doesn't mean a larger real moment."], "caution": "Some of these results are doubtful; see the notes after them.", "structure": {"cell": {"a": 8.475, "c": 4.573}, "sites": [["Cs", "1a", 0, 0, 0], ["Pu", "3k", 0.4884, 0.5116, 0.5], ["F", "3j", 0.4941, 0.5059, 0], ["F", "3k", 0.168, 0.832, 0.5], ["F", "3k", 0.7909, 0.2091, 0.5]], "relaxed_in": "r²SCAN+U (U = 1 eV on Pu)", "starting_structure": "a calculated one from the Alexandria database"}, "values": {"magnetic_order": "antiferromagnetic", "kind_of_order_is_decided_in_this_method": true, "net_moment_μB_per_formula_unit": 0.0, "site_moments_μB": {"Pu": [4.45, -4.45]}, "with_spin_orbit": {"sizes_of_spin_moments_μB": {"Pu": 4.28}}, "without_it_on_the_same_k_points": {"sizes_of_spin_moments_μB": {"Pu": 4.45}}, "list_of_orders_from_another_structure_or_filling": [{"order": "parallel spins", "energy_meV_per_magnetic_atom": 0}, {"order": "spins opposed in none of the Pu–Pu pairs at 4.36 Å and all at 4.61 Å", "energy_meV_per_magnetic_atom": 3.5}, {"order": "the ground state's order (spins opposed in 1/3 of the Pu–Pu pairs at 4.36 Å and all at 4.61 Å)", "energy_meV_per_magnetic_atom": 15.6}, {"order": "spins opposed in 2/3 of the Pu–Pu pairs at 4.36 Å and all at 4.61 Å", "energy_meV_per_magnetic_atom": 46}]}, "ground_state": {"method": "r²SCAN+U", "program": "dft", "energy_above_hull_meV_per_atom": 125}, "notes_on_the_results": {"notes": ["By their coarse meshes of k-points, the list's energies can be several meV off.", "The runs in the list of orders had another structure, spin state or filling of the orbitals than the ground state, so their energies don't measure the coupling of its spins.", "The crystal's relaxation began in space group P6/mmm with 13 atoms in the primitive cell, and didn't keep that symmetry.", "The lowest calculated mixture of competing phases rests on the fitted energy of Pu, with which that metal's compounds can be off by 1 eV for each of its atoms. Alloys and other metal-rich compounds of Pu are left out in r²SCAN+U, and one of them might lower the mixture.", "Spins are parallel out to 3.94 Å, and opposed in 2/3 of the Pu–Pu pairs at 4.53 Å and in all at 4.57 Å. The spins form (101) layers 1.8 to 2.1 Å apart, two up and two down. The pairs that F bridges at over 140° are Pu–F–Pu at 4.53 Å (154 to 155°), 2/3 opposed; and Pu–F–Pu at 4.57 Å (176°), all opposed.", "This is the lowest state found from five collinear starts. The list's distances and energies, per Pu, are from rougher runs with fewer k-points, on the structure to which parallel spins first relaxed. With the two compared states relaxed and with the full k-points, this state lies 3.7 meV per Pu below parallel spins. The list leaves out further states, from +151 up.", "This order ends lower than in the list, after a relaxation that strains the crystal by up to 2.9% and shifts atoms by up to 0.38 Å.", "Parallel spins gain 164 meV per Pu by a distortion that changes the crystal's symmetry, to which an opposed order led, and the comparison allows for that. Much of that gain may come from another filling of the f orbitals, and not from the atoms' moves.", "The electrons with a U may settle in several states, and this is the lowest that a search found in this cell."]}}